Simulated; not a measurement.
{"property": "formation energy and charge levels of a defect in a 2D semiconductor or insulator", "host": "monolayer GaTe (GaSe type)", "formula": "GaTe", "defect": "the atoms of O₂ on a site of Te", "symbol": "O₂_Te", "series": ["Groups on a site of Te, in monolayer GaTe, with what is put in changing", "Monolayers with O₂ on the site of an anion, with the host changing"], "method": "Plane-wave PAW DFT in our DFT code, on a free-standing monolayer that repeats only in its plane, with no symmetry and no vibrations. r²SCAN+rVV10 made 93 rough relaxations in a cell of 36 sites at one k-point, from different sites, remade bonds, random moves and net spins, and from the lowest neutral shapes among 120 relaxations in a learned potential. The search had no starts from the learned potential PET-MAD. In 3,051 other cases its starts gave a neutral form over 0.1 eV (4% of a typical gap) below the other first starts' in 1.0%, and such a form of another defect in 2.4%. That test covered only neutral states. r²SCAN+rVV10 relaxed the lowest few at each charge in the main cell of 144 sites at Γ, and HSE06, which has no dispersion here, relaxed the lowest few of those, and each charge's shape at the next. r²SCAN+rVV10 also tried HSE06's lowest. rev-vdW-DF2 relaxed only r²SCAN+rVV10's lowest, or failing that HSE06's. Each of these three functionals has its own lattice, which is held. Forces were brought under 0.025 eV/Å. The charges from −2 to +2 were tried. The screened hybrid is a single point on HSE06's structure. It is r²SCAN with a share of exact exchange that follows the sheet's calculated screening, from 11% at short range to 100% at long range. Spin–orbit coupling is only in the values that name it, which are single points with any moment along the normal. Each listed charge's lowest state in the main cell was tested by our DFT code's search for lower electronic states. A charged cell is corrected to a lone defect by our own form of the dielectric-slab correction (after Komsa and others, Phys. Rev. X 4, 031044), with r²SCAN+rVV10's static polarisabilities and the far atoms' potentials.", "lab_check_and_known_error": "This kind missed its lab check for levels, sites and ionisation energies, and passed it for the type of doping. The levels were measured by tunnelling in Mo and W dichalcogenides on substrates, while these sheets are free, and are themselves uncertain by 0.1 to 0.35 eV. With spin–orbit shifts added, HSE06's one-electron levels missed 21 measured depths by 0.30 eV on average (14% of the gap, against a mark of 10%), mostly by being shallower, and ordered 87% of clearly different pairs rightly. Its charge transition levels missed 12 by 0.29 eV (15%), the screened hybrid's by 0.27 (14%), and both ordered only 55% rightly. HSE06 had the measured type of doping in 24 of 26 cases, and the site, shape or spin in 10 of 14, some of them measured on thicker crystals, and two hosts' ionisation energies missed by 3% on average. Before doubtful measurements were set aside those were 25 of 29, 10 of 15 and, for three hosts, 6%. No formation energy was checked against a measurement. In r²SCAN+rVV10, and mostly in Mo and W dichalcogenides, a cell about twice as large moved formation energies and levels by 0.02 eV on average (under 1% of the mean energy or gap), though a shallow carrier's can move by 0.2. In that functional VASP repeated 49 formation energies to 0.02 eV on average (0.7% of their mean size), and 99 levels to under 0.01 eV (0.3% of the gap). In 59 cases from across this kind, a search with three times the starts found an HSE06 state that was over 0.1 eV lower (4% of a typical gap) at 10 of 195 charges, by up to 0.85 eV, though at none in a Mo or W dichalcogenide.", "definitions": "A defect counts as named while its guests stay near their sites and no other atom leaves its own by most of a bond. Other defects of the same atoms, such as swaps, weren't searched in full. Charge transition levels are thermodynamic, between the lowest shapes and spins found at each charge, and include the weakly screened energy of charging a sheet in vacuum. Of the band gaps, only the screened hybrid's and G₀W₀'s have that energy too, so a level just beyond another method's edge (a negative depth) can be inside a free sheet's gap. The screened hybrid's depths can be a few tenths of an eV too large, as its gap is mostly wider than G₀W₀'s and lacks spin–orbit coupling. A substrate or a dielectric would narrow the gap, and make donors and acceptors shallower. A carrier spreads over the cell if its mean weight on the outer half of the atoms is over 60% of that on all. A charge that is only such a carrier isn't counted, and a method that doesn't hold a charge has no value for its levels. A defect that is positive at mid-gap acts as a donor, and one that is negative as an acceptor, while a neutral one may still be a deep trap. There two charges are given where a level lies within 0.1 eV, and a neutral defect's spread carrier counts as given up. The screening length is 2π times the in-plane polarisability. One-electron levels are Kohn–Sham eigenvalues above that method's valence band, aligned by the far atoms with no charge correction. They're among the ten bands on either side of the last filled one, less those that spread over the cell. Without spin or spin–orbit coupling each holds two electrons. HSE06's solid reservoirs have r²SCAN+rVV10's cells, which are scaled to its own minimum unless they hold layers, chains or molecules. In a limit that is rich in one of the host's elements, the monolayer sets the other's, and no further compound is considered. A method in which the monolayer is unstable against its elements has no such limits. Heights count from the bent sheet, and nearest atoms are in Å from the defect's middle, with z along the normal. Moments are Hirshfeld's. A small v is a vacancy.", "notes": ["In HSE06 the level to the charge +2 lies well inside the valence band, and isn't listed.", "In the screened hybrid the charge +1 isn't listed as stable, since it's the lowest only at Fermi levels where the perfect sheet itself traps carriers, or within 0.05 eV of those.", "In HSE06 the charge -2 is stable over less than 0.15 eV, which is within the method's error."], "host_values": {"lattice_constants_Å": {"HSE06": [4.091], "r²SCAN+rVV10": [4.064], "rev-vdW-DF2": [4.107]}, "bonds_in_HSE06_Å": {"Ga–Ga": [2.45], "Ga–Te": [2.67]}, "band_gap_eV": {"HSE06": 2.17, "screened hybrid": 2.83, "r²SCAN+rVV10": 1.85, "rev-vdW-DF2": 1.45, "r²SCAN+rVV10 with spin–orbit coupling": 1.71, "G₀W₀ from r²SCAN, on HSE06's structure": 2.87}, "valence_band_from_the_vacuum_eV": {"HSE06": -5.73, "screened hybrid": -6.09, "r²SCAN+rVV10": -5.54, "rev-vdW-DF2": -5.5, "r²SCAN+rVV10 with spin–orbit coupling": -5.41}, "static_screening_length_in_r²SCAN+rVV10_Å": 44.5, "carriers_trapped_by_the_perfect_sheet": {"about": "In the same cells and methods, the sheet with no defect was searched for a pair of holes or of electrons that traps itself, from joined atoms and broken bonds, and in HSE06 for a single carrier, from a few distortions. A positive depth means that they are lower trapped than in the band, and a negative one that the state is metastable. No barrier to trapping was calculated, and none of this was checked against a measurement.", "states": [{"carriers": "a hole", "structure_in_HSE06": "No bond is made or broken. The largest moment is 0.07 μB, on Te.", "transition": "(+1/0)", "above_the_valence_band_eV": {"HSE06": -0.29, "screened hybrid": 0.07}}]}, "formation_energy_eV_per_formula_unit": {"HSE06": -0.93, "r²SCAN+rVV10": -0.72, "rev-vdW-DF2": -0.58}}, "formation_energy_when_neutral_eV": {"from O₂ gas and solid Te (P3_121)": {"HSE06": -3.37, "r²SCAN+rVV10": -3.98, "rev-vdW-DF2": -3.89}, "on the two limits": "They are lower bounds, since a guest's own compounds with the host's elements may form first, which can raise them by several eV.", "Ga-rich, with O from O₂ gas": {"HSE06": -4.3, "r²SCAN+rVV10": -4.7, "rev-vdW-DF2": -4.47}, "Te-rich, with O from O₂ gas": {"HSE06": -3.37, "r²SCAN+rVV10": -3.98, "rev-vdW-DF2": -3.89}}, "charge_with_the_Fermi_level_at_mid_gap": {"HSE06": "0", "screened hybrid": "0", "r²SCAN+rVV10": "0", "rev-vdW-DF2": "0"}, "charges_stable_within_the_gap": {"HSE06": [0, -2], "screened hybrid": [0, -2]}, "charge_transition_levels": [{"transition": "(+1/0)", "caution": "Some of these results are doubtful; see the notes after them.", "from_the_vacuum_eV": {"HSE06": -6.11, "screened hybrid": -6.08, "r²SCAN+rVV10": -5.97, "rev-vdW-DF2": -5.94, "r²SCAN+rVV10 with spin–orbit coupling": -5.9}, "above_the_valence_band_eV": {"HSE06": -0.38, "screened hybrid": 0.01, "r²SCAN+rVV10": -0.43, "rev-vdW-DF2": -0.44, "r²SCAN+rVV10 with spin–orbit coupling": -0.49}, "below_the_conduction_band_eV": {"HSE06": 2.56, "screened hybrid": 2.83, "r²SCAN+rVV10": 2.28, "rev-vdW-DF2": 1.89, "r²SCAN+rVV10 with spin–orbit coupling": 2.2}, "notes_on_the_results": {"caution": ["In HSE06 and the screened hybrid the perfect sheet's own level for trapped holes is deeper than this one or within 0.2 eV of it, so in this step the defect holds them little better, if at all. At the charge +1 the carrier is lower when spread over the cell in r²SCAN+rVV10, where a higher state that holds it is counted."]}}, {"transition": "(0/-1)", "caution": "Some of these results are doubtful; see the notes after them.", "from_the_vacuum_eV": {"HSE06": -3.54, "screened hybrid": -3.57, "r²SCAN+rVV10": -3.62, "rev-vdW-DF2": -3.94, "r²SCAN+rVV10 with spin–orbit coupling": -3.61}, "above_the_valence_band_eV": {"HSE06": 2.19, "screened hybrid": 2.52, "r²SCAN+rVV10": 1.92, "rev-vdW-DF2": 1.56, "r²SCAN+rVV10 with spin–orbit coupling": 1.8}, "below_the_conduction_band_eV": {"HSE06": -0.01, "screened hybrid": 0.31, "r²SCAN+rVV10": -0.07, "rev-vdW-DF2": -0.11, "r²SCAN+rVV10 with spin–orbit coupling": -0.09}, "notes_on_the_results": {"caution": ["The defect overlaps its images, so this value depends on the cell's size. In r²SCAN+rVV10 it moves by +0.14 eV from Γ to the zone's boundary. In HSE06 the charge -1 is never the lowest (negative U)."]}}, {"transition": "(-1/-2)", "from_the_vacuum_eV": {"HSE06": -3.61, "screened hybrid": -3.77, "r²SCAN+rVV10": -3.59, "rev-vdW-DF2": -3.55, "r²SCAN+rVV10 with spin–orbit coupling": -3.6}, "above_the_valence_band_eV": {"HSE06": 2.11, "screened hybrid": 2.31, "r²SCAN+rVV10": 1.95, "rev-vdW-DF2": 1.95, "r²SCAN+rVV10 with spin–orbit coupling": 1.81}, "below_the_conduction_band_eV": {"HSE06": 0.06, "screened hybrid": 0.52, "r²SCAN+rVV10": -0.1, "rev-vdW-DF2": -0.5, "r²SCAN+rVV10 with spin–orbit coupling": -0.09}, "notes_on_the_results": {"caution": ["In HSE06 the charge -1 is never the lowest (negative U)."]}}, {"transition": "(0/-2)", "from_the_vacuum_eV": {"HSE06": -3.58, "screened hybrid": -3.67, "r²SCAN+rVV10": -3.6, "rev-vdW-DF2": -3.74, "r²SCAN+rVV10 with spin–orbit coupling": -3.61}, "above_the_valence_band_eV": {"HSE06": 2.15, "screened hybrid": 2.42, "r²SCAN+rVV10": 1.93, "rev-vdW-DF2": 1.76, "r²SCAN+rVV10 with spin–orbit coupling": 1.8}, "below_the_conduction_band_eV": {"HSE06": 0.02, "screened hybrid": 0.42, "r²SCAN+rVV10": -0.09, "rev-vdW-DF2": -0.3, "r²SCAN+rVV10 with spin–orbit coupling": -0.09}}], "agreement_of_the_methods": "HSE06, r²SCAN+rVV10 and rev-vdW-DF2 agree on the sign of the formation energy from the elements, and span 0.61 eV, or 15% of the largest. HSE06, screened hybrid, r²SCAN+rVV10 and rev-vdW-DF2 agree on its charge at mid-gap. From the vacuum, the 4 functionals' (+1/0) levels span 0.17 eV, or 8% of HSE06's gap. From the vacuum, the 4 functionals' (0/-1) levels span 0.40 eV, or 18% of HSE06's gap. From the vacuum, the 4 functionals' (-1/-2) levels span 0.22 eV, or 10% of HSE06's gap. From the vacuum, the 4 functionals' (0/-2) levels span 0.16 eV, or 7% of HSE06's gap.", "states": [{"charge": 1, "method": "HSE06", "net_spin_μB": 1, "structure": "One Ga lies 0.51 Å inwards and 1.19 Å sideways from a site of Ga, with 2 O at 1.95 and 2.07 Å, 2 Ga at 2.45 and 2.82 Å and 1 Te at 2.78 Å. From it, that site's other neighbours are 1 Te at 3.57 Å. One O lies 0.64 Å inwards and 0.19 Å sideways from a site of Te, with 3 Ga at 1.95 Å. One O lies in the sheet's middle plane, in a hollow, with 3 Ga at 1.87 (×2) and 2.07 Å. Around a taken site of Te, Ga–Ga has closed from 4.09 to 3.45 Å. Those two sites are 2.68 Å apart. Of the host's atoms, these have drawn apart: Ga–Ga from 2.45 to 3.37 Å. The sheet bends by 0.2 Å across the cell.", "largest_moments_μB": ["Te 0.30", "Ga 0.06", "Te 0.06", "Te 0.05"], "Bader_charges_e": ["Ga +1.00", "O -1.30", "O -1.33"], "one_electron_levels_in_the_gap_eV": {"HSE06": ["1.95: up, empty, 47% on Ga, 47% on Te, 5% on O", "0.31: down, empty, 68% on Te, 32% on Ga", "1.95: down, empty, 47% on Ga, 47% on Te, 5% on O"], "r²SCAN+rVV10 with spin–orbit coupling": ["0.08: empty", "1.52 (×2): empty"]}, "charge_correction_eV": 0.64, "nearest_atoms": ["Ga -0.44 0.19 0.55", "O 0.59 -1.01 1.69", "O 1.48 0.58 -0.10", "Ga 2.17 0.36 -1.81", "Ga 2.20 0.10 1.55", "Ga 0.49 -2.87 1.11", "Te -1.37 2.28 2.12", "Te -3.50 -0.87 2.06", "Ga -1.53 0.12 -1.64", "Te 2.43 2.56 2.60", "Ga 0.55 3.79 1.14", "Te 0.37 -1.06 -3.12", "Ga 0.51 3.82 -1.33", "Te 2.50 2.77 -2.78", "Ga 0.45 -3.14 -1.39", "Te 2.37 -4.34 2.40", "Te -1.52 -4.28 2.34", "Ga -3.54 3.62 1.11", "Te 4.42 -0.98 2.38", "Te 4.43 -0.90 -2.41", "Ga -5.70 0.21 1.20", "Ga -3.70 -3.29 1.21", "Te -1.56 2.61 -2.59"]}, {"charge": 0, "method": "HSE06", "net_spin_μB": 0, "structure": "One O lies 0.69 Å inwards from a site of Te, with 3 Ga at 1.95 and 1.98 (×2) Å. One O lies 0.10 Å from the sheet's middle plane, bridging two atoms, with 2 Ga at 1.77 Å. Around a taken site of Te, Ga–Ga has closed from 4.09 to 3.28 Å, Ga–Ga has closed from 4.09 to 3.29 Å and Ga–Ga has closed from 4.09 to 3.37 Å. Of the host's atoms, these have drawn apart: Ga–Ga from 2.45 to 3.42 Å. The sheet bends by 0.2 Å across the cell.", "Bader_charges_e": ["O -1.30", "O -1.33"], "one_electron_levels_in_the_gap_eV": {"HSE06": ["1.96: empty, 48% on Ga, 46% on Te, 5% on O"], "r²SCAN+rVV10 with spin–orbit coupling": ["1.52 (×2): empty"]}, "nearest_atoms": ["O -0.78 -0.77 1.62", "O 0.78 0.77 -0.26", "Ga 0.85 0.27 1.44", "Ga 1.17 0.49 -1.96", "Ga -0.77 -2.66 1.05", "Ga -2.41 0.18 1.02", "Te 1.16 2.70 2.59", "Te 1.29 2.96 -2.89", "Te -0.86 -0.82 -3.04", "Ga -0.68 3.93 -1.35", "Ga -2.68 0.33 -1.44", "Ga -0.69 3.91 1.12", "Ga -0.77 -2.96 -1.42", "Te -2.69 2.59 2.27", "Te 3.12 -0.79 2.40", "Te -4.64 -0.75 2.33", "Te -2.71 -4.11 2.33", "Te 3.37 -0.79 -2.69", "Te 1.16 -4.12 2.32", "Ga 3.23 3.91 -1.30", "Ga 3.18 3.83 1.18"], "next_states_found": [{"higher_by_eV": {"HSE06": 0.29}, "net_spin_μB": 0, "structure": "One Ga lies 0.49 Å inwards and 1.13 Å sideways from a site of Ga, with 2 O at 1.95 and 2.12 Å, 2 Ga at 2.44 and 2.84 Å and 1 Te at 2.77 Å. From it, that site's other neighbours are 1 Te at 3.60 Å. One O lies 0.63 Å inwards and 0.17 Å sideways from a site of Te, with 3 Ga at 1.95 Å. One O lies in the sheet's middle plane, in a hollow, with 3 Ga at 1.85 (×2) and 2.12 Å. Around a taken site of Te, Ga–Ga has closed from 4.09 to 3.45 Å. Those two sites are 2.67 Å apart. Of the host's atoms, these have drawn apart: Ga–Ga from 2.45 to 3.36 Å. The sheet bends by 0.2 Å across the cell."}]}, {"charge": -1, "method": "HSE06", "net_spin_μB": 1, "structure": "One O lies 0.68 Å inwards from a site of Te, with 3 Ga at 1.94 and 1.96 (×2) Å. One O lies 0.06 Å from the sheet's middle plane, bridging two atoms, with 2 Ga at 1.77 Å. Around a taken site of Te, Ga–Ga has closed from 4.09 to 3.26 Å, Ga–Ga has closed from 4.09 to 3.29 Å and Ga–Ga has closed from 4.09 to 3.37 Å. Of the host's atoms, these have drawn apart: Ga–Ga from 2.45 to 3.43 Å.", "largest_moments_μB": ["Ga 0.08", "Ga 0.07", "Ga 0.06"], "Bader_charges_e": ["O -1.31", "O -1.33"], "one_electron_levels_in_the_gap_eV": {"HSE06": ["1.81: up, filled, 49% on Ga, 44% on Te, 7% on O", "2.03: down, empty, 49% on Te, 47% on Ga"], "r²SCAN+rVV10 with spin–orbit coupling": ["1.49: filled", "1.59: empty"]}, "charge_correction_eV": 0.64, "nearest_atoms": ["O -0.85 -0.79 1.66", "O 0.85 0.79 -0.18", "Ga 1.12 0.46 -1.90", "Ga 0.79 0.25 1.51", "Ga -0.84 -2.67 1.10", "Ga -2.47 0.15 1.07", "Te 1.14 2.71 2.64", "Te 1.23 2.93 -2.87", "Te -0.91 -0.84 -2.97", "Ga -0.74 3.90 -1.32", "Ga -0.74 3.87 1.16", "Ga -0.83 -3.01 -1.38", "Ga -2.76 0.33 -1.39", "Te 3.11 -0.79 2.46", "Te 3.32 -0.81 -2.67", "Te -2.76 2.58 2.31", "Te 1.10 -4.16 2.35", "Te -4.73 -0.76 2.37", "Te -2.77 -4.16 2.37", "Ga 3.17 3.89 -1.28", "Ga 3.11 3.82 1.20"], "next_states_found": [{"higher_by_eV": {"HSE06": 0.43}, "net_spin_μB": 1, "structure": "One O lies 1.00 Å inwards and 0.54 Å sideways from a site of Te, with 3 Ga at 1.87, 1.93 and 1.99 Å. One O lies 1.32 Å from the sheet's middle plane, in a hollow, with 3 Ga at 1.87, 1.90 and 1.93 Å. Around a taken site of Te, Ga–Ga has closed from 4.09 to 2.87 Å, Ga–Ga has closed from 4.09 to 3.32 Å and Ga–Ga has closed from 4.09 to 3.49 Å. Of the host's atoms, these have drawn apart: Ga–Te from 2.67 to 3.20 Å, Ga–Te from 2.67 to 3.74 Å and Ga–Te from 2.67 to 4.37 Å. The sheet bends by 0.3 Å across the cell."}]}, {"charge": -2, "method": "HSE06", "net_spin_μB": 0, "structure": "One O lies 0.97 Å inwards and 0.45 Å sideways from a site of Te, with 3 Ga at 1.86, 1.94 and 2.02 Å. One O lies 1.10 Å from the sheet's middle plane, in a hollow, with 3 Ga at 1.85 and 1.92 (×2) Å. Around a taken site of Te, Ga–Ga has closed from 4.09 to 2.90 Å, Ga–Ga has closed from 4.09 to 3.28 Å and Ga–Ga has closed from 4.09 to 3.53 Å. Of the host's atoms, these have drawn apart: Ga–Te from 2.67 to 3.39 Å and Ga–Te from 2.67 to 4.00 Å. The sheet bends by 0.3 Å across the cell.", "Bader_charges_e": ["O -1.31", "O -1.33"], "one_electron_levels_in_the_gap_eV": {"HSE06": ["0.00: filled, 69% on Te, 29% on Ga", "0.06: filled, 62% on Te, 36% on Ga", "0.19: filled, 66% on Te, 30% on Ga", "0.26: filled, 65% on Te, 32% on Ga", "0.46: filled, 83% on Te, 15% on Ga"], "r²SCAN+rVV10 with spin–orbit coupling": ["0.04 (×2): filled", "0.16 (×2): filled", "0.23 (×2): filled", "0.47 (×2): filled"]}, "charge_correction_eV": 2.63, "nearest_atoms": ["O 0.99 0.75 1.37", "O -0.99 -0.75 1.09", "Ga 0.81 -1.11 0.84", "Ga 2.52 1.69 0.88", "Ga -0.97 1.17 1.04", "Ga -2.65 -1.66 1.42", "Te -3.36 0.61 2.62", "Ga 0.79 -1.71 -1.53", "Ga -3.36 -1.88 -0.94", "Te -1.61 -3.34 3.10", "Ga -1.31 1.66 -1.35", "Ga 2.66 1.73 -1.57", "Te 4.58 0.55 2.25", "Te 2.64 3.97 2.29", "Te 2.43 -2.78 2.35", "Te -1.26 3.87 2.34"], "next_states_found": [{"higher_by_eV": {"HSE06": 0.74}, "net_spin_μB": 0, "structure": "One O lies 0.67 Å inwards from a site of Te, with 3 Ga at 1.93 and 1.96 (×2) Å. One O lies in the sheet's middle plane, bridging two atoms, with 2 Ga at 1.76 and 1.78 Å. Around a taken site of Te, Ga–Ga has closed from 4.09 to 3.23 Å, Ga–Ga has closed from 4.09 to 3.30 Å and Ga–Ga has closed from 4.09 to 3.36 Å. Of the host's atoms, these have drawn apart: Ga–Ga from 2.45 to 3.44 Å."}]}], "lowest_neutral_shapes_of_the_search": [{"method": "r²SCAN+rVV10, roughly, in the small cell", "above_the_lowest_eV": 0.0, "net_spin_μB": 0, "structure": "One O lies 0.55 Å inwards and 0.05 Å sideways from a site of Te, with 3 Ga at 1.98 Å. One O lies 0.07 Å from the sheet's middle plane, bridging two atoms, with 2 Ga at 1.77 Å. Around a taken site of Te, Ga–Ga has closed from 4.06 to 3.24 Å, Ga–Ga has closed from 4.06 to 3.26 Å and Ga–Ga has closed from 4.06 to 3.36 Å. Of the host's atoms, these have drawn apart: Ga–Ga from 2.43 to 3.38 Å."}, {"method": "r²SCAN+rVV10, roughly, in the small cell", "above_the_lowest_eV": 0.1, "net_spin_μB": 0, "structure": "One Ga lies 0.45 Å inwards and 1.15 Å sideways from a site of Ga, with 2 O at 1.95 and 2.06 Å, 2 Ga at 2.42 and 2.84 Å and 1 Te at 2.80 Å. From it, that site's other neighbours are 1 Te at 3.65 Å. One O lies 0.55 Å inwards and 0.21 Å sideways from a site of Te, with 3 Ga at 1.95 and 1.97 (×2) Å. One O lies 0.06 Å from the sheet's middle plane, in a hollow, with 3 Ga at 1.85 (×2) and 2.06 Å. Around a taken site of Te, Ga–Ga has closed from 4.06 to 3.46 Å. Those two sites are 2.67 Å apart. Of the host's atoms, these have drawn apart: Ga–Ga from 2.43 to 3.36 Å."}, {"method": "r²SCAN+rVV10, roughly, in the small cell", "above_the_lowest_eV": 1.07, "net_spin_μB": 0, "structure": "One O lies 0.88 Å inwards and 0.19 Å sideways from a site of Te, with 3 Ga at 1.94 and 1.96 (×2) Å. One O lies 0.02 Å beyond the sheet's outer plane of atoms, bridging two atoms, with 1 Ga at 1.83 Å and 1 Te at 1.93 Å. Around a taken site of Te, Ga–Ga has closed from 4.06 to 3.26 Å, Ga–Ga has closed from 4.06 to 3.30 Å and Ga–Ga has closed from 4.06 to 3.40 Å. Of the host's atoms, these have drawn apart: Ga–Te from 2.66 to 3.48 Å."}], "run_times": ["r²SCAN+rVV10 single point in our DFT code (36 atoms): 15 s on 4 vCPUs (AMD EPYC).", "r²SCAN+rVV10 rough relaxations of the search, up to eight in turn, in our DFT code, 15 runs (37 atoms): 187 to 1,006 s each on 4 vCPUs (AMD EPYC 9755).", "relaxations with a learned potential, and not DFT (37 atoms): 6 s on one shared H100.", "r²SCAN+rVV10 single point in our DFT code, 5 runs (144 to 145 atoms): 92 to 301 s each on 16 vCPUs (AMD EPYC, AMD EPYC 9755, Intel Xeon Platinum 8259CL).", "r²SCAN+rVV10 relaxation in our DFT code, 6 runs (145 atoms): 423 to 698 s each on 16 vCPUs (AMD EPYC 9755, Intel Xeon 6975P-C, Intel Xeon Platinum 8488C).", "r²SCAN+rVV10 relaxation in our DFT code, in which at least one calculation stopped for want of memory, 5 runs (145 atoms): 227 to 369 s each on 16 vCPUs (AMD EPYC 9755, Intel Xeon 6975P-C).", "r²SCAN+rVV10 relaxation in our DFT code, 5 runs (145 atoms): 23 to 33 s each on one H100.", "HSE06 single point in our DFT code (144 atoms): 22 s on one H200.", "HSE06 relaxation in our DFT code, 12 runs (145 atoms): 21 to 51 s each on one H100.", "HSE06 search for a lower electronic state in our DFT code, 6 runs (145 atoms): 79 to 316 s each on one H100.", "r²SCAN+rVV10 search for a lower electronic state in our DFT code, in which at least one calculation stopped for want of memory, 5 runs (145 atoms): 194 to 768 s each on 16 vCPUs (AMD EPYC 9755).", "r²SCAN+rVV10 search for a lower electronic state in our DFT code, 5 runs (145 atoms): 19 to 32 s each on one H100.", "screened hybrid single point in our DFT code (144 atoms): 80 s on one H200.", "screened hybrid single point with a search for a lower electronic state in our DFT code, 5 runs (145 atoms): 106 to 247 s each on one H100.", "rev-vdW-DF2 single point in our DFT code (144 atoms): 76 s on 16 vCPUs (AMD EPYC).", "rev-vdW-DF2 relaxation with a search for a lower electronic state in our DFT code, 5 runs (145 atoms): 356 to 1,329 s each on 16 vCPUs (AMD EPYC 9755, Intel Xeon 6975P-C).", "r²SCAN+rVV10 spin–orbit single point in our DFT code (144 atoms): 25 s on one H200.", "r²SCAN+rVV10 spin–orbit single point with a search for a lower electronic state in our DFT code, 5 runs (145 atoms): 24 to 66 s each on one H100.", "r²SCAN+rVV10 single point in our DFT code, in which at least one calculation stopped for want of memory, 2 runs (145 atoms): 200 to 244 s each on 16 vCPUs (AMD EPYC 9755, Intel Xeon 6975P-C).", "r²SCAN+rVV10 single point in our DFT code, 2 runs (145 atoms): 15 s each on one H100."]}